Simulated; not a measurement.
{"formula": "YInTe3", "space_group": "Ama2", "property": "spin–orbit splittings at the band edges", "method": {"name": "r²SCAN with spin–orbit coupling", "program": "dft", "known_error": "In our tests on 11 semiconductors with no atom heavier than tellurium, r²SCAN's split-off energies were typically 5% under the measured ones (in Carrier and Wei, arXiv:cond-mat/0403409), while its gaps are usually too narrow, and its spin splittings have had only one test against measurement (Sakano et al., arXiv:1205.3005)."}, "notes": ["The bands, and so the gap, were made self-consistent with spin–orbit coupling, with no atom moved.", "Coordinates of k are in the reciprocal axes of the conventional cell.", "The remaining notes are on the crystal's structure and ground state.", "Without spin–orbit coupling, a narrow gap in r²SCAN+rVV10 of a compound of Sb, Te, Hg or Tl can be too wide as well as too narrow.", "With spin–orbit coupling a gap in r²SCAN+rVV10 is usually too narrow, so it needn't be nearer the real one than the gap without."], "caution": "Some of these results are doubtful; see the notes after them.", "structure": {"cell": {"a": 4.418, "b": 23.582, "c": 7.241}, "sites": [["Y", "4b", 0.25, 0.1684, 0], ["In", "4b", 0.25, 0.3759, 0.0702], ["Te", "4b", 0.25, 0.0679, 0.7297], ["Te", "4b", 0.25, 0.2709, 0.2661], ["Te", "4b", 0.25, 0.3966, 0.6966]], "relaxed_in": "r²SCAN+rVV10", "starting_structure": "a calculated one from the Alexandria database"}, "values": {"r²SCAN_gap_without_the_coupling_eV": 1.09, "r²SCAN_gap_with_the_coupling_eV": 0.88, "valence_top_at": "near k = (0, 0.04, 0)", "conduction_bottom_at": "near k = (0.01, 1, 0)", "valence_spin_splitting_meV": 4, "valence_spin_splitting_coefficient_α_eV_Å": 0.18, "conduction_spin_splitting_meV": 16, "conduction_spin_splitting_coefficient_α_eV_Å": 0.53}, "ground_state": {"method": "r²SCAN+rVV10", "program": "dft", "energy_above_hull_meV_per_atom": 41, "magnetic_order": "none"}, "notes_on_the_results": {"notes": ["Without the coupling, the valence edge at Γ has three levels within 350 meV. With it, the second pair of levels there lies 225 meV lower than the first, and the third 585 meV lower. The closest fit to one threefold level has a split-off energy of 402 meV. That doesn't count as a value, since levels so far apart may be unrelated, and fit by chance.", "Without the coupling, the conduction edge isn't a threefold level that lies clear of the other bands, so it gets no split-off energy.", "Spins at the valence edge: the band's two branches lie 3.9 meV apart. The edge lies 0.011 Å⁻¹ from Γ, where time reversal makes them meet, and 1.2 meV higher than the band there. Near Γ they part by 2αk, with a linear coefficient α of 0.18 eV Å along [0 1 0], 0.14 along [1 0 0], and next to nothing at right angles to both. The spins turn the opposite way to k as k goes round the point, in Dresselhaus's pattern. Their component along any one axis makes up at most 53% of their squared length, with each direction of k weighted by its splitting squared. Rashba's pattern makes up 0% of the spins' squared length, with the same weights.", "Spins at the conduction edge: the band's two branches lie 16 meV apart. The edge lies 0.015 Å⁻¹ from the zone-boundary point k = (0, 1, 0), where time reversal makes them meet, and 3.4 meV lower than the band there. Near that point they part by 2αk, with a linear coefficient α of 0.53 eV Å along [1 0 0] and next to nothing across it. The spins keep mostly to one axis, along [0 1 0]. Their component along it makes up 100% of their squared length, with each direction of k weighted by its splitting squared. Rashba's pattern makes up 48% of the spins' squared length, with the same weights."]}, "run_times": {"this_property": ["r²SCAN single point, 2 runs (10 atoms): 8 s (32 k-points) and 31 s (112 k-points) on 4 vCPUs (Intel Xeon).", "r²SCAN single point with band energies, 3 runs (10 atoms, 32 k-points): from 16 s (bands at 10 k-points) to 25 s (bands at 14 k-points) on 4 vCPUs, summing to 58 s.", "r²SCAN+SOC single point with band energies (10 atoms, 32 k-points, with a search for the band edges over many further k-points): 62 s on 16 vCPUs (AMD EPYC).", "Together these used 23 vCPU-minutes."]}}